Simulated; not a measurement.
{"formula": "La7Pt5In6Ge3", "space_group": "P-6", "property": "relaxed structure and formation energy", "method": {"name": "r²SCAN", "program": "dft", "known_error": "On alloys and other crystals with few anions or none in our tests, it missed measured formation enthalpies by 0.05 eV per atom and volumes by 1.5% on average. Its competing phases and elements may have used any of our builds. Put on one zero, their energies agreed within 0.13 meV per atom in nine of ten, but about one magnetic run in fifty ended in another state."}, "notes": ["A learned potential took the relaxation's first steps, and DFT finished it. No distortion of lower symmetry was looked for, except any that an order of spins or orbitals brings, so the crystal may be unstable against one.", "The values with spin–orbit coupling rest on a further run, with no atom moved. All the others leave it out.", "The hull is built from a list of measured and predicted phases of these elements, in the same method. Most of those were relaxed by a learned potential and then loosely by DFT, which in a few left the potential's cell as it was.", "In our tests the cohesive energies of 22 transition metals missed by 0.4 eV per atom on average, and a compound carries its elements' errors in proportion.", "The states at the Fermi level are averaged over about 0.1 eV.", "A label such as La1 counts that element's sites, in the structure's order.", "The formation energy is relative to double hcp La, fcc Pt, tetragonal In and diamond Ge.", "Our list of phases has no other structure of this formula, so none was compared."], "structure": {"cell": {"a": 11.804, "c": 4.283}, "sites": [["La", "1a", 0, 0, 0], ["La", "3j", 0.0743, 0.3803, 0], ["La", "3j", 0.3791, 0.297, 0], ["Pt", "1c", "1/3", "2/3", 0], ["Pt", "1e", "2/3", "1/3", 0], ["Pt", "3k", 0.252, 0.086, 0.5], ["In", "3k", 0.1647, 0.6452, 0.5], ["In", "3k", 0.5182, 0.1672, 0.5], ["Ge", "3k", 0.0818, 0.8427, 0.5]], "relaxed_in": "r²SCAN", "before_relaxation": {"source": "a guess, made by putting other elements into another crystal's structure, and relaxing or resizing it with learned potentials", "space_group": "P-6", "cell": {"a": 11.732, "c": 4.312}, "sites": [["La", "1a", 0, 0, 0], ["La", "3j", 0.0758, 0.3814, 0], ["La", "3j", 0.3805, 0.2977, 0], ["Pt", "1c", "1/3", "2/3", 0], ["Pt", "1e", "2/3", "1/3", 0], ["Pt", "3k", 0.2508, 0.0867, 0.5], ["In", "3k", 0.1663, 0.6473, 0.5], ["In", "3k", 0.5191, 0.1683, 0.5], ["Ge", "3k", 0.0834, 0.842, 0.5]]}}, "values": {"formation_energy_eV_per_atom": -1.038, "energy_above_hull_meV_per_atom": 0, "cohesive_energy_eV_per_atom": 4.94, "band_gap_eV": 0.0, "states_at_fermi_level_per_eV_per_atom": 0.47, "unenhanced_sommerfeld_coefficient_mJ_per_K2_per_mol_of_atoms": 1.1, "density_g_per_cm3": 9.17, "volume_Å3_per_atom": 24.61, "magnetic_order": "none", "formation_energy_with_spin_orbit_eV_per_atom": -1.032, "band_gap_with_spin_orbit_eV": 0.0, "states_at_fermi_level_with_spin_orbit_per_eV_per_atom": 0.47, "dimensions_of_bonding": 3, "is_polar": false, "nearest_neighbours_Å": {"Pt–Ge": 2.55, "Pt–In": 2.79, "La–Pt": 3.05, "La–Ge": 3.15}, "neighbours": {"La1": "6 Ge at 3.28 Å and 6 Pt at 3.38 Å", "La2": "3 Pt (2 at 3.13 and 1 at 3.23 Å), 2 Ge at 3.15 Å, 6 In (2 at 3.44, 2 at 3.49 and 2 at 3.58 Å) and 6 La at 4.02 to 4.28 Å", "La3": "3 Pt (2 at 3.05 and 1 at 3.20 Å), 2 Ge at 3.18 Å, 6 In (2 at 3.49, 2 at 3.51 and 2 at 3.54 Å) and 6 La at 4.02 to 4.28 Å", "Pt1 and Pt2": "6 In at 2.84 to 2.85 Å and 3 La at 3.20 to 3.23 Å", "Pt3": "2 Ge at 2.55 and 2.56 Å, 1 In at 2.79 Å and 6 La (2 at 3.05, 2 at 3.13 and 2 at 3.38 Å)", "In1": "2 Pt at 2.85 Å, 1 Ge at 2.94 Å, 2 In at 3.25 Å and 6 La (2 at 3.49, 2 at 3.51 and 2 at 3.58 Å)", "In2": "3 Pt (1 at 2.79 and 2 at 2.84 Å), 2 In at 3.23 Å and 6 La (2 at 3.44, 2 at 3.49 and 2 at 3.54 Å)", "Ge": "2 Pt at 2.55 and 2.56 Å (125° apart), 1 In at 2.94 Å and 6 La (2 at 3.15, 2 at 3.18 and 2 at 3.28 Å)"}, "lowest_mixture_of_other_formulas": [{"formula": "LaPtIn", "space_group": "P-62m", "share_of_atoms": 0.5, "formation_energy_eV_per_atom": -1.104, "structure_is_from": "the Materials Project"}, {"formula": "La3Pt2Ge4", "space_group": "C2/m", "share_of_atoms": 0.321, "formation_energy_eV_per_atom": -1.111, "structure_is_by_analogy": true}, {"formula": "LaIn2", "space_group": "Imma", "share_of_atoms": 0.179, "formation_energy_eV_per_atom": -0.67, "structure_is_from": "the Materials Project"}], "energy_above_that_mixture_meV_per_atom": -9}, "notes_on_the_results": {"notes": ["The relaxed crystal is itself among the listed phases, one built by analogy with a form of Pr₇Ni₅In₆Ge₃.", "No lower state came from starting with parallel or opposed spins."]}, "run_times": {"relaxation_and_ground_state": ["The learned potential PET-MAD, first guess at the structure, which DFT may not use (21 atoms): 14 s on 4 vCPUs (AMD EPYC).", "r²SCAN single point, 2 runs (21 atoms): 73 s (72 k-points, light settings) and 1.9 min (24 k-points, spin-polarised) on 4 vCPUs (Intel Xeon).", "r²SCAN single point, 9 runs: from 13 s (21 atoms, 72 k-points, spin-polarised, light settings) to 1.9 min (42 atoms, 36 k-points, spin-polarised, light settings) on 16 vCPUs, summing to 7.1 min.", "r²SCAN relaxation (21 atoms, 144 k-points, 5 steps): 44 s on 16 vCPUs (Intel Xeon).", "r²SCAN single point with band energies (21 atoms, 144 k-points, bands at 78 k-points): 1.7 min on 16 vCPUs (Intel Xeon).", "r²SCAN single point with density of states (21 atoms, 63 k-points, 504-point k-mesh for the density of states): 45 s on 16 vCPUs (Intel Xeon).", "r²SCAN+SOC single point with density of states (21 atoms, 63 k-points, 504-point k-mesh for the density of states): 2.6 min on 16 vCPUs (Intel Xeon).", "Together these used 3.7 vCPU-hours."]}}